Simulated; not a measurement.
{"formula": "BeSnAs2", "space_group": "I-42d", "property": "point defect", "of": {"defect": "Li on Be's site"}, "method": {"name": "DD-RSH-CAM supercell at one k-point, with the atoms held where r²SCAN left them after a search in PBEsol, and corrected for its size", "program": "VASP 6.6.1, with our DFT code for the band gap and the permittivities, and pydefect 0.10.1 for the correction", "known_error": "Four deep acceptors' levels were 0.4 to 1.2 eV deeper than measured."}, "notes": ["Charges from +1 to −1 were calculated, in a supercell of 48 atoms whose images lie 10.5 Å apart. There, at one mean-value k-point, away from Γ, VASP relaxed six defect structures with PBEsol, and then, with r²SCAN, the best at each charge that the defect held. A relaxation stops, often at its first step in the second functional, once it is predicted to gain under 4 meV more in the first or 8 meV in the second, and that gain is counted. One that runs out of steps may have up to 50 meV left. The size correction (after Kumagai and Oba) uses a static permittivity of 13.2 to 13.3 by axis.", "Only the nearest neighbours are listed, so longer bonds may be left out.", "A shallow level's depth isn't the hybrid's own, since the model takes its mass and permittivity from the study in r²SCAN.", "The remaining notes are on the crystal's structure and ground state.", "With spin–orbit coupling a gap in r²SCAN is usually too narrow, so it needn't be nearer the real one than the gap without."], "values": {"host_band_gap_eV": 1.33, "stable_charges": [0, -1], "transition_levels": [{"charges": "0/-1", "above_valence_band_eV": 0.03, "below_conduction_band_eV": 1.3, "kind": "shallow acceptor"}]}, "structure": {"cell": {"a": 5.613, "c": 11.295}, "sites": [["Be", "4a", 0, 0, 0], ["Sn", "4b", 0, 0, 0.5], ["As", "8d", 0.1974, 0.25, 0.125]], "relaxed_in": "r²SCAN", "starting_structure": "a calculated one from the Materials Project"}, "ground_state": {"method": "r²SCAN", "program": "our DFT code", "energy_above_hull_meV_per_atom": 0, "magnetic_order": "none"}, "notes_on_the_results": {"notes": ["VASP then ran DD-RSH-CAM on two of the defect's structures and on the perfect cell, with the atoms held. Those are the states that were stable in r²SCAN or might become so, and the hybrid hasn't tested any other charge. The valence-band top is the perfect cell's highest level, moved by r²SCAN's step from its k-point to the true top, and the gap of 1.3 eV is DD-RSH-CAM's by our DFT code. These values leave out spin–orbit coupling, which narrows the ground state's gap by 0.11 eV. DD-RSH-CAM's share of exact exchange falls from 100% at short range to 9% at long range, which is the inverse of the crystal's electronic permittivity, and is half way between at 0.4 Å.", "As the Fermi level rises through the gap, the defect's charge goes from 0 to −1. (0/−1) is shallow: no deeper state of its hole was found, and a hydrogen-like model with a calculated band mass of 0.38 free-electron masses binds it by roughly 0.029 eV. No positive state was found to be stable in the gap.", "Counting from the valence-band top, the study from r²SCAN's energies, in HSE06's gap of 1.3 eV, has (0/−1) shallow, about 0.029 eV from the valence-band top by a hydrogen-like model.", "At a charge of −1, it has 4 As at 2.41 Å, where Be had 4 As at 2.28 Å.", "The remaining notes are on the crystal's structure and ground state.", "At its size, the gap in r²SCAN is typically 20 to 40% too narrow, by our tests, and can be under half the real one."]}, "run_times": {"this_property": ["Our DFT code, r²SCAN DFPT permittivity and Born charges with their ground state (8 atoms, 147 k-points, 8×8×8 k-mesh for the density and further k-points of its own for the field's response): 7.1 min on 4 vCPUs (Intel Xeon Platinum 8488C).", "Our DFT code, RPA@r²SCAN dielectric matrix at one q-point with its ground state (8 atoms, 4 k-points, 742 empty bands, 150 eV screening cutoff): 17 s on 16 vCPUs (AMD EPYC).", "Our DFT code, DD-RSH-CAM single point (8 atoms, 75 k-points): 29 s on 16 vCPUs (AMD EPYC).", "Our DFT code, DD-RSH-CAM's screened stand-in single point with band energies, 2 runs (8 atoms, 75 k-points, bands at 1 k-point): 35 to 43 s each on 16 vCPUs (AMD EPYC).", "Our DFT code, r²SCAN single point (8 atoms, 75 k-points): 9 s on 4 vCPUs (Intel Xeon Platinum 8375C).", "Our DFT code, HSE06 single point with band energies, 2 runs (8 atoms, 75 k-points, bands at 1 k-point): 29 s each on 16 vCPUs.", "Our DFT code, r²SCAN single point with band energies (8 atoms, 5×5×5 k-mesh, bands at 4 k-points): 6 s on 4 vCPUs (AMD EPYC).", "Our DFT code, r²SCAN DFPT Γ-point phonons, permittivity and Born charges with their ground state (8 atoms, 147 k-points, 8×8×8 k-mesh for the density and further k-points of its own for the field's response): 5.8 min on 4 vCPUs (Intel Xeon Platinum 8375C).", "pydefect, finite-size charge corrections, 7 runs: 2 to 3 s each on 4 vCPUs (AMD EPYC), summing to 15 s.", "Its runs, timed or not, include those on the perfect crystal, and the semilocal search for the defect's structures."]}}